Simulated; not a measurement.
{"formula": "Na2Ru(OH)6", "space_group": "P-3", "property": "relaxed structure and formation energy", "method": {"name": "r²SCAN+rVV10", "program": "dft", "known_error": "On layered crystals in our tests, it missed measured formation enthalpies by 0.08 eV per atom and volumes by 1.9% on average. Its competing phases and elements may have used any of our builds. Put on one zero, their energies agreed within 0.13 meV per atom in nine of ten, but about one magnetic run in fifty ended in another state."}, "notes": ["A learned potential took the relaxation's first steps, and DFT finished it. No distortion of lower symmetry was looked for, except any that an order of spins or orbitals brings, so the crystal may be unstable against one.", "The hull is built from a list of measured and predicted phases of these elements, in the same method. Most of those were relaxed by a learned potential and then loosely by DFT, which in a few left the potential's cell as it was.", "In our tests the cohesive energies of 22 transition metals missed by 0.4 eV per atom on average, and a compound carries its elements' errors in proportion.", "The formation energy leaves out zero-point energy, which matters with so much hydrogen.", "The formation energy is relative to bcc Na, hcp Ru, O₂ molecules and H₂ molecules.", "Our list of phases has no other structure of this formula, so none was compared.", "Its gap is called direct or indirect in the zone of the magnetic cell, which is twice as large as the crystal's primitive cell and folds its bands.", "Without a U, the gap in r²SCAN+rVV10 of a compound with moments on an open d shell can be several times too narrow.", "The calculation leaves out spin–orbit coupling, which is strong on Ru, and can change or remove the moments, and with them the order and any gap.", "r²SCAN+rVV10 can choose the wrong magnetic order, or give one to a crystal that really has none."], "structure": {"cell": {"a": 5.801, "c": 4.518}, "sites": [["Na", "2d", "1/3", "2/3", 0.0484], ["Ru", "1a", 0, 0, 0], ["O", "6g", 0.0174, 0.2993, 0.7581], ["H", "6g", 0.1287, 0.3286, 0.5847]], "relaxed_in": "r²SCAN+rVV10", "before_relaxation": {"source": "a calculated one, made by putting other elements into a structure from the Materials Project or the Crystallography Open Database and relaxing it with the learned potential PET-OMat", "space_group": "P-3", "cell": {"a": 5.887, "c": 4.593}, "sites": [["Na", "2d", "1/3", "2/3", 0.0561], ["Ru", "1a", 0, 0, 0], ["O", "6g", 0.0172, 0.2926, 0.7523], ["H", "6g", 0.1399, 0.3264, 0.5895]]}}, "values": {"formation_energy_eV_per_atom": -1.276, "energy_above_hull_meV_per_atom": 11, "cohesive_energy_eV_per_atom": 3.95, "band_gap_eV": 0.62, "gap_is_direct": false, "least_direct_gap_eV": 0.64, "density_g_per_cm3": 3.14, "volume_Å3_per_atom": 8.78, "magnetic_order": "antiferromagnetic", "kind_of_order_is_decided_in_this_method": true, "net_moment_μB_per_formula_unit": 0.0, "dimensions_of_bonding": 2, "is_polar": false, "nearest_neighbours_Å": {"O–H": 0.97, "Ru–O": 2.01, "Na–O": 2.31}, "neighbours": {"Na": "6 O (3 at 2.31 and 3 at 2.39 Å) [NaO₆ octahedron, angles 72 to 107°]", "Ru": "6 O at 2.01 Å [RuO₆ octahedron, angles 87 to 93°]", "O": "1 H at 0.97 Å, 1 Ru at 2.01 Å and 2 Na at 2.31 and 2.39 Å", "H": "1 O at 0.97 Å, facing 1 O at 1.93 Å (O–H···O 164°)"}, "shortest_distances_of_other_pairs_Å": {"Na–Ru": 3.36, "Na–Na": 3.38}, "lowest_mixture_of_other_formulas": [{"formula": "NaOH·H2O", "space_group": "P-1", "share_of_atoms": 0.8, "formation_energy_eV_per_atom": -1.3, "structure_is_by_analogy": true}, {"formula": "RuO2", "space_group": "P4_2/mnm", "share_of_atoms": 0.2, "formation_energy_eV_per_atom": -1.236, "structure_is_from": "the Materials Project"}], "energy_above_that_mixture_meV_per_atom": 11}, "notes_on_the_results": {"notes": ["Through its 6 O, Na shares edges with 3 Na and 3 Ru. Through its 6 O, Ru shares edges with 6 Na.", "The strongest bonds, judged by their lengths, form layers, and the shortest contact between those is H–H at 1.83 Å. Between atoms other than H it is O–O at 2.88 Å."]}, "run_times": {"relaxation_and_ground_state": ["r²SCAN+rVV10 single point, 4 runs (15 atoms): from 7 s (96 k-points, light settings) to 13 s (96 k-points, spin-polarised, light settings) on 4 vCPUs (Intel Xeon), summing to 44 s.", "r²SCAN+rVV10 single point, 6 runs (spin-polarised): from 6 s (30 atoms, 48 k-points, light settings) to 38 s (60 atoms, 48 k-points, light settings) on 16 vCPUs, summing to 88 s.", "r²SCAN+rVV10 relaxation, 4 runs (spin-polarised): from 7 s (15 atoms, 324 k-points, 2 steps) to 44 s (30 atoms, 192 k-points, 3 steps) on 16 vCPUs, summing to 79 s.", "r²SCAN+rVV10 single point with band energies, 2 runs (30 atoms, 192 k-points, spin-polarised): 37 s (bands at 47 k-points) and 42 s (bands at 293 k-points) on 16 vCPUs.", "Together these used 69 vCPU-minutes."]}}